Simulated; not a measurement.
{"film": "amorphous In–Ga oxide (In:Ga = 1:1)", "defect": "a proton", "series": "Protons in whole cells of amorphous In–Ga–Zn oxides, from film to film", "method": "Plane-wave PAW DFT in our DFT code, at the one k-point (¼, ¼, ¼) and at the film's own fixed lattice. r²SCAN found the structures, with the middle of a smooth cutoff at 330 eV in the searches and then at 540 eV. HSE06, DD-PBE0 and HISS are single points at those structures, at 510 eV. DD-PBE0 has 1/ε∞ = 0.275 of exact exchange, by the film's calculated ε∞, and HISS is a double range-separated hybrid. An even number of electrons was relaxed without spin, and then tested for a lower magnetic state in r²SCAN, but not in the hybrids. \"HSE06, relaxed\" has each structure converged again in HSE06. The search alone was at the k-point (½, ½, ½). A site is named by the metals about its O in the perfect film. The proton was relaxed from three starts on every O, and from more on the lower ones, with no anneal of the film. The hydride was relaxed in holes throughout the cell, and again about the lowest. A minimum or a hop wasn't kept if its atoms that move over 0.5 Å are 20 or more, and form a chain across the cell, and so join their own images. A glass can relax for good when it's disturbed. So at low or limiting minima the defect was undone and the film relaxed, and any gain of over 0.05 eV was added back there, and at each minimum that is nearer to that film than to the first. That test can miss a gain, so a low site may still owe some of its depth to one. It can also find a gain that a form hadn't taken, which puts that form too high. H⁻ was also searched at a few single sites of the same cell, at (¼, ¼, ¼) and with its hops. The lowest of those forms count too where, after tests for a chain and for a gain, they lie clearly under the others in r²SCAN or in a hybrid's single point. At −1, H was also searched throughout the cell as a hydroxyl beside two electrons that metals trap, mostly by drawing two metals together as the O between them made way. That search was at (¼, ¼, ¼), and passed over any form whose undoing left the glass itself lower. Each such form has its own correction for images. It had no hops, so how fast it arises is unknown. Hops between those minima were then tried in rounds, the likeliest to carry the flow first, by nudged elastic bands or from guessed saddles, and each saddle was converged and relaxed down both sides. It gets the lesser of their gains, and lies no lower than either. A converged elastic band also joins its own ends, at its top, and a low one that failed to was run longer, with twice the images. A band can step over a narrow saddle or a gain, or pass through a minimum or a hop that spans the cell, and so may join its ends too low. The search paired only minima whose O lie within 3.5 Å in the perfect film, and tried at most two hops between two O. But the film can shift two O together, so a last stage also allowed pairs whose O lie further apart, and any hop that was guessed to be low. It tried those that were likely to lower the way across, in up to six rounds. The long-range barrier is the top of the lowest way that was found from a site to its own periodic image, over the cell's lowest site, without the zero-point energy. The diffusivity D is that of one defect in equilibrium on the whole periodic network, as the mean of three axes. The search aims at the lowest way in any direction, so D is often that of one channel, which repeats from cell to cell. Rates are from harmonic transition-state theory with quantum modes and no thermal expansion, times Skodje and Truhlar's tunnelling factor for a parabolic barrier. A prefactor is one saddle's rate divided by exp(−barrier/kT), so it includes the zero-point energy, which the barrier leaves out. Every method's rate has r²SCAN's prefactor, in which any other mode within 15 cm⁻¹ of zero counts as 15. The modes are the whole cell's, at the search's settings. A site's share of the time includes its vibrations' free energy, and a rate from the lowest site counts only for that site's share. Only the sites and saddles that matter most were converged at 540 eV, and have their own hybrids and modes. The rest keep the search's energies, moved as those moved on average, though a hybrid can reorder them by a few tenths of an eV. A linear fit of ours, of the hybrids' energies to interatomic distances, then picked any further minima of charge +1 that a hybrid might put under the lowest, and up to three of those were converged too. One was passed over if it lay in another relaxed film, or if its own or a neighbour's undoing showed a gain in r²SCAN, or by that fit one of over half its depth in a hybrid. No value is the fit's. It also picked saddles to converge, where their assumed heights made a hybrid's way across seem too low or too high. A step's free energy is never taken as lower than that of either end. Where unconverged minima more than halved D in that way, the weightiest were converged too. A missed hop would make D too low, and a missed deeper site too high. A real film also has rarer and deeper sites than one cell, and other defects that trap, so fewer defects should move more slowly there. A formation energy has the Fermi level at the same method's conduction edge, with the atoms at rest, counts O from ½O₂ and H from ½H₂, and has Kumagai and Oba's correction for a charge's images, as the mean over the cell's converged structures at that charge. The level is the Fermi level at which the lowest forms that were found at the two charges tie, wherever they lie in the cell. It's counted from that edge, so one in the gap is negative. D at the edge is for the Fermi level at the conduction edge, if the proton freely becomes the cell's lowest hydride or, where that was searched, its lowest hydroxyl beside two trapped electrons, which are assumed not to move. It counts H's own three modes in each. A hydride can in fact hop, which may raise it by several decades where the (+1/−1) level is in the gap, while a lower form at −1 would lower it. In, Ga and Zn count as bonded to O within 2.65, 2.35 and 2.5 Å, and to H within 2.45, 2.2 and 2.25. A bond to O is broken or made if it passes that by 0.15 Å on both sides.", "film's_making": "The film is modelled by 8 cubic, periodic and stoichiometric cells of 180 atoms, with no surface and no hydrogen of their own. A learned potential cooled each from a melt, at 10 K/ps from 1,900 to 700 K, at no pressure. r²SCAN relaxed the cells to zero pressure, though a cube keeps a shear stress of about 1 GPa, and aged them: it put a vacancy (neutral, and +2) or a proton at each O, or a hydride beside each metal atom, relaxed, undid that and relaxed again, and kept any form that was over 0.04 eV lower with no O–O or metal–metal bond. A wider search can still find lower ones. A sputtered or ALD film isn't made so, and its structure may differ.", "known_errors": "In six cells of different compositions, r²SCAN's search went on with more starts at every O and about 70% more hops, but within its limits on which minima it pairs. That moved the barrier by at most 0.04 eV (3%), and D at 300 °C by at most 0.4 of a decade. An anneal by a learned potential, of 32 ps at up to 900 K, then led to a deeper site in two, by 0.12 and 0.18 eV (9 and 15% of the barrier, and about a decade in D), or in all six, by up to 0.5, if changes that span the cell count. In 14 cells the lowest site and the two weightiest saddles were converged again in a cell eight times as large, in r²SCAN at the lower cutoff and with no new search. The heights of 27 saddles moved by 0.12 eV (root mean square; 9% of the mean barrier), and by up to 0.3, while 1 didn't converge. None of those cells was of lowered density. Some of a site's depth in a hybrid may be a gain of the film's that r²SCAN lacks. The remaining tests were of single hops in such films. At the full cutoff and with opposite finite differences, 12 hops' r²SCAN prefactors moved by 0.08 of a decade (root mean square; 20%), but the harmonic approximation itself wasn't tested. At the same structures, 31 r²SCAN barriers differed in VASP by 0.05 eV (root mean square; 6%). Against the RPA at the same structures, 36 barriers of defects with H were on average 12% lower in r²SCAN, and 7 to 8% in HSE06 and DD-PBE0, while HISS's scattered by 12%. For 24 of bare vacancies, the root mean square difference was 5% in HSE06 and DD-PBE0, 10% in r²SCAN and 14% in HISS.", "lab_check": "For H⁺ in crystalline In₂O₃, HSE06's diffusivity at 450 °C was 6 times the measured one, within our bar of 30 times, but its activation energy was 44% (0.21 eV) too high, which misses our bar of 25%. In amorphous InGaZnO₄, HSE06's diffusivity (a geometric mean of eight cells) was off from four measured ones by a factor of 12 (from the logarithms' root mean square), within the bar of 30, being about 12 times too low at 100 °C and 19 times too high at 400. Its activation energy was 54% (0.44 eV) over the slope through those four, which misses the bar of 25%, and the other methods' were 46 to 68% over. The search was widened after the first comparison, in which HSE06 had a factor of 14 and 61%. The four are from one study, by way of a later paper's figure, of films rich in H whose ratio we took to be 1:1:1, and don't lie on one line: deuterium's slope up to 200 °C is 0.89 eV, and H's from 300 °C is 1.29. In crystalline ZnO, where we set no bar as measured slopes disagree, HSE06's diffusivity at 300 °C was about 85 times two measured ones, which traps may lower. Models of films' anneals and transistors' drift that were built on like calculations have missed their tests against measurements.", "cell": {"name": "cell 8", "atoms": "In36 Ga36 O108", "side_Å": 13.16, "film's_density_g/cm³": 6.02, "defects_per_cm³": "4e+20"}, "search": "480 relaxations and 365 tried hops (5 of them in the last stage) gave 257 minima and 308 saddles that were kept. Of those, 4 sites and 14 tops were converged at 540 eV and kept, which in r²SCAN at 300 °C have 99% of the defect's time and 65% of the resistance. The main ones are given.", "lowest_sites": [{"site": "O 146 (InGa2)", "hydrogen": [{"nearest_O_Å": 0.994, "next_O_Å": 1.69, "between_those_O_Å": 2.65, "nearest_O's_metals": "Ga at 1.88 Å (4 O), In at 2.12 Å (6 O)", "Bader_charge_e": 0.63}], "film's_change": {"furthest_move": "O by 0.66 Å", "move_over_0.5_Å": "1 O", "bonds_broken": "1 Ga–O", "bonds_made": "1 In–O and 1 Ga–O"}, "over_the_lowest_eV": {"r²SCAN": 0.0, "HSE06": 0.0, "DD-PBE0": 0.0, "HISS": 0.0, "HSE06, relaxed": 0.0}, "share_of_the_defect's_time_in_r²SCAN": {"100 °C": "96%", "400 °C": "73%"}}, {"site": "O 137 (In2Ga2)", "hydrogen": [{"nearest_O_Å": 1.116, "next_O_Å": 1.31, "between_those_O_Å": 2.41, "nearest_O's_metals": "Ga at 1.94 Å (5 O), In at 2.22 Å (6 O), In at 2.41 Å (6 O)", "Bader_charge_e": 0.63}], "film's_change": {"furthest_move": "O by 0.66 Å", "move_over_0.5_Å": "1 O", "bonds_broken": "2 Ga–O", "bonds_made": "1 In–O and 1 Ga–O"}, "over_the_lowest_eV": {"r²SCAN": 0.13, "HSE06": 0.14, "DD-PBE0": 0.15, "HISS": 0.15, "HSE06, relaxed": 0.13}, "share_of_the_defect's_time_in_r²SCAN": {"100 °C": "3%", "400 °C": "14%"}}], "lowest_way_across_in_r²SCAN": {"steps": 26, "sites": "O 129 (In2Ga), O 157 (In3), O 103 (In2Ga), O 74 (InGa2), O 173 (InGa2), O 125 (In3Ga), O 158 (InGa2), O 138 (InGa2), O 96 (InGa2), O 73 (In2Ga), O 98 (InGa2), O 176 (In3Ga), O 147 (InGa2), O 178 (In2Ga), O 129 (In2Ga)"}, "limiting_steps": [{"step": "the proton turns on its O", "top": "a saddle", "sites": ["In2Ga"], "H_moves_Å": 2.49, "film's_change": {"furthest_move": "O by 0.63 Å", "move_over_0.5_Å": "1 O"}, "hydrogen": [{"nearest_O_Å": 0.967, "next_O_Å": 2.1, "between_those_O_Å": 2.8, "nearest_O's_metals": "Ga at 1.93 Å (4 O), In at 2.18 Å (5 O)", "Bader_charge_e": 0.56}], "atoms_within_3.5_Å_of_the_moving_H_xyz": "H 0.00 0.00 0.00; O 0.67 0.24 -0.65; O 0.04 -1.62 1.34; O -2.10 0.29 0.78; Ga 0.93 2.11 -0.22; In -1.61 -1.69 0.03; In 1.19 -0.08 2.27; O 0.84 1.93 1.62; In 1.17 -1.48 -1.88; O -0.77 -2.30 -1.77; O -0.56 2.94 -0.92; In -2.34 2.18 -0.15", "imaginary_wavenumber_cm⁻¹": 229, "over_the_lowest_site_eV": {"r²SCAN": 1.4, "HSE06": 1.48, "DD-PBE0": 1.51, "HISS": 1.69, "HSE06, relaxed": 1.48}, "prefactor_from_r²SCAN's_lowest_site_THz": {"100 °C": 15.0, "200 °C": 14.0, "300 °C": 14.0, "400 °C": 14.0}, "share_of_the_network's_resistance_in_r²SCAN": {"100 °C": "45%", "400 °C": "15%"}}, {"step": "the proton moves to another O", "top": "a saddle", "sites": ["In2Ga", "In2Ga"], "H_moves_Å": 1.81, "film's_change": {"furthest_move": "In by 0.40 Å", "bonds_broken": "1 In–O"}, "hydrogen": [{"nearest_O_Å": 1.152, "next_O_Å": 1.29, "between_those_O_Å": 2.4, "nearest_O's_metals": "Ga at 1.88 Å (5 O), In at 2.18 Å (6 O), In at 2.23 Å (5 O)", "Bader_charge_e": 0.6}], "atoms_within_3.5_Å_of_the_moving_H_xyz": "H 0.00 0.00 0.00; O 1.01 -0.11 -0.55; O -1.04 0.59 0.49; In 0.08 1.68 -1.36; Ga 1.91 -0.19 1.10; Ga -2.12 -0.83 0.10; O 0.70 -1.56 1.71; O -1.16 -2.32 -0.53; O 1.37 1.09 2.29; In -0.73 1.13 2.63; Ga 0.20 -2.95 0.54; O 0.49 3.08 0.09; O 0.05 0.05 -3.23; In 1.96 -0.50 -2.52; O -2.86 -0.55 -1.56", "imaginary_wavenumber_cm⁻¹": 746, "over_the_lowest_site_eV": {"r²SCAN": 1.49, "HSE06": 1.55, "DD-PBE0": 1.59, "HISS": 1.76, "HSE06, relaxed": 1.54}, "prefactor_from_r²SCAN's_lowest_site_THz": {"100 °C": 330.0, "200 °C": 150.0, "300 °C": 89.0, "400 °C": 64.0}, "share_of_the_network's_resistance_in_r²SCAN": {"100 °C": "30%", "400 °C": "18%"}, "sets_the_barrier_in": ["r²SCAN", "HSE06"]}, {"step": "the proton moves to another O", "top": "a saddle", "sites": ["In2Ga", "InGa2"], "H_moves_Å": 1.66, "film's_change": {"furthest_move": "O by 1.04 Å", "move_over_0.5_Å": "2 O", "bonds_broken": "2 Ga–O", "bonds_made": "1 In–O"}, "hydrogen": [{"nearest_O_Å": 1.157, "next_O_Å": 1.31, "between_those_O_Å": 2.38, "nearest_O's_metals": "Ga at 1.85 Å (4 O), In at 2.22 Å (6 O), In at 2.36 Å (5 O)", "Bader_charge_e": 0.62}], "atoms_within_3.5_Å_of_the_moving_H_xyz": "H 0.00 0.00 0.00; O -0.90 -0.50 0.52; O 1.03 -0.08 -0.80; In 0.18 -1.95 -0.99; Ga -0.51 -0.79 2.31; Ga 2.19 1.27 -0.62; O 1.62 1.91 1.01; O 1.36 -0.77 2.47; In -2.97 -0.93 -0.17; O -1.09 2.69 1.25; O -1.88 -1.94 -1.76; O 0.50 -3.23 0.62; Ga 1.79 1.00 2.63; O -2.87 1.03 -1.49", "imaginary_wavenumber_cm⁻¹": 728, "over_the_lowest_site_eV": {"r²SCAN": 1.45, "HSE06": 1.49, "DD-PBE0": 1.51, "HISS": 1.62, "HSE06, relaxed": 1.48}, "prefactor_from_r²SCAN's_lowest_site_THz": {"100 °C": 450.0, "200 °C": 220.0, "300 °C": 140.0, "400 °C": 100.0}, "share_of_the_network's_resistance_in_r²SCAN": {"100 °C": "8%", "400 °C": "10%"}}, {"step": "the proton moves to another O", "top": "a saddle", "sites": ["InGa2", "InGa2"], "H_moves_Å": 1.41, "film's_change": {"furthest_move": "O by 0.34 Å", "bonds_broken": "1 Ga–O"}, "hydrogen": [{"nearest_O_Å": 1.197, "next_O_Å": 1.36, "between_those_O_Å": 2.53, "nearest_O's_metals": "Ga at 1.95 Å (5 O), Ga at 1.96 Å (5 O), In at 2.26 Å (5 O)", "Bader_charge_e": 0.62}], "atoms_within_3.5_Å_of_the_moving_H_xyz": "H 0.00 0.00 0.00; O -1.01 -0.38 0.52; O 1.17 0.02 -0.69; Ga -0.06 -1.98 1.11; Ga 0.43 0.18 -2.48; Ga -2.26 -1.12 -0.79; O -1.08 -1.03 -2.27; O -0.25 1.88 -2.06; O 0.74 -0.89 2.59; O -0.22 1.64 2.33; O 1.63 -2.49 0.61; Ga 2.82 1.08 -0.42; In -2.03 0.59 2.29; O -1.15 -2.87 -0.41; Ga 1.81 0.69 2.63; O 2.51 1.78 1.31; In 2.60 -1.93 -1.28", "imaginary_wavenumber_cm⁻¹": 1157, "over_the_lowest_site_eV": {"r²SCAN": 1.38, "HSE06": 1.55, "DD-PBE0": 1.61, "HISS": 1.87, "HSE06, relaxed": 1.54}, "prefactor_from_r²SCAN's_lowest_site_THz": {"100 °C": 4600.0, "200 °C": 1200.0, "300 °C": 570.0, "400 °C": 360.0}, "share_of_the_network's_resistance_in_r²SCAN": {"100 °C": "0%", "400 °C": "1%"}, "sets_the_barrier_in": ["DD-PBE0", "HSE06, relaxed"]}, {"step": "the proton turns on its O", "top": "a saddle", "sites": ["In2Ga"], "H_moves_Å": 2.16, "film's_change": {"furthest_move": "O by 0.26 Å"}, "hydrogen": [{"nearest_O_Å": 0.972, "next_O_Å": 2.22, "between_those_O_Å": 2.8, "nearest_O's_metals": "Ga at 1.98 Å (5 O), In at 2.24 Å (5 O)", "Bader_charge_e": 0.57}], "atoms_within_3.5_Å_of_the_moving_H_xyz": "H 0.00 0.00 0.00; O -0.64 -0.67 0.29; O -0.82 1.89 -0.84; Ga -0.96 -1.26 -1.57; O 1.80 0.63 1.24; In 0.12 0.04 2.28; Ga 0.43 1.57 -2.13; O -0.10 -0.11 -2.75; O 0.75 -2.28 -1.51; O -1.27 1.66 2.06; Ga -0.91 2.98 0.69; O -2.78 -0.30 -1.60; Ga -2.59 1.47 -1.34; O 2.05 2.20 -1.53", "imaginary_wavenumber_cm⁻¹": 562, "over_the_lowest_site_eV": {"r²SCAN": 1.55, "HSE06": 1.61, "DD-PBE0": 1.63, "HISS": 1.76, "HSE06, relaxed": 1.58}, "prefactor_from_r²SCAN's_lowest_site_THz": {"100 °C": 29.0, "200 °C": 27.0, "300 °C": 26.0, "400 °C": 26.0}, "share_of_the_network's_resistance_in_r²SCAN": {"100 °C": "0%", "400 °C": "0%"}, "sets_the_barrier_in": ["HISS"]}], "long-range_barrier_eV": {"r²SCAN": 1.49, "HSE06": 1.55, "DD-PBE0": 1.61, "HISS": 1.76, "HSE06, relaxed": 1.54}, "its_range_across_methods": {"eV": 0.27, "percent_of_their_mean": 17}, "that_barrier_plus_the_lowest_site's_formation_energy_eV": {"r²SCAN": 0.26, "HSE06": 0.45, "DD-PBE0": 0.88, "HISS": 0.9, "HSE06, relaxed": 0.5}, "level_(+1/−1)_between_the_lowest_forms,_with_H⁻_alone_at_−1,_from_the_conduction_edge_eV": {"r²SCAN": 1.19, "HSE06": 1.08, "DD-PBE0": 0.68, "HISS": 0.71, "HSE06, relaxed": 1.02}, "that_level_with_the_lower_of_H⁻_and_a_hydroxyl_beside_two_trapped_electrons_eV": {"r²SCAN": 1.11, "HSE06": 0.99, "DD-PBE0": 0.61, "HISS": 0.69, "HSE06, relaxed": 0.94}, "methods_agree_on_that_one's_sign": true, "diffusivity": {"100 °C": {"log10_of_D_in_cm²/s": {"r²SCAN": -20.0, "HSE06": -20.9, "DD-PBE0": -21.3, "HISS": -23.6, "HSE06, relaxed": -20.8}, "range_in_decades": 3.6, "log10_of_D_at_the_edge": "the same", "proton's_over_deuteron's_in_r²SCAN": 2.2}, "200 °C": {"log10_of_D_in_cm²/s": {"r²SCAN": -16.0, "HSE06": -16.7, "DD-PBE0": -17.0, "HISS": -18.7, "HSE06, relaxed": -16.6}, "range_in_decades": 2.7, "log10_of_D_at_the_edge": "the same", "proton's_over_deuteron's_in_r²SCAN": 1.9}, "300 °C": {"log10_of_D_in_cm²/s": {"r²SCAN": -13.4, "HSE06": -14.0, "DD-PBE0": -14.2, "HISS": -15.6, "HSE06, relaxed": -13.9}, "range_in_decades": 2.2, "log10_of_D_at_the_edge": "the same", "proton's_over_deuteron's_in_r²SCAN": 1.8}, "400 °C": {"log10_of_D_in_cm²/s": {"r²SCAN": -11.6, "HSE06": -12.0, "DD-PBE0": -12.2, "HISS": -13.3, "HSE06, relaxed": -11.9}, "range_in_decades": 1.8, "log10_of_D_at_the_edge": "the same", "proton's_over_deuteron's_in_r²SCAN": 1.7}}, "Arrhenius_fit_of_D": {"activation_energy_eV": {"r²SCAN": 1.39, "HSE06": 1.47, "DD-PBE0": 1.51, "HISS": 1.7, "HSE06, relaxed": 1.47}, "log10_of_D0_in_cm²/s": {"r²SCAN": -1.2, "HSE06": -1.0, "DD-PBE0": -1.0, "HISS": -0.6, "HSE06, relaxed": -1.0}}, "notes": ["The defect was undone at 60 minima of charge +1, and the film gained under 0.05 eV at each.", "At 1 of these sites and saddles the modes failed, or didn't suit a minimum or a saddle, so the others' stand in."], "run_times": ["rough r²SCAN relaxations of a search, in our DFT code, 58 runs (180 atoms): 51 to 216 s each on 4 vCPUs (AMD EPYC, Intel Xeon).", "rough r²SCAN searches for saddles, from guesses or nudged elastic bands, with their descents, in our DFT code, 120 runs (181 atoms): 831 to 3,290 s each on 4 vCPUs (AMD EPYC, Intel Xeon).", "rough r²SCAN searches for saddles, from guesses or nudged elastic bands, with their descents, in our DFT code, 5 runs (181 atoms): 165 to 1,179 s each on 8 vCPUs (AMD EPYC, Intel Xeon).", "rough r²SCAN relaxations of a search, in our DFT code, 7 runs (180 atoms): 30 to 249 s each on 8 vCPUs (AMD EPYC, Intel Xeon).", "r²SCAN relaxation and single point, in our DFT code, 4 runs (181 atoms): 16 to 19 s each on one H200.", "single points in HSE06, DD-PBE0, HISS, with the search for lower states, in our DFT code, 15 runs (181 atoms): 37 to 67 s each on one H200.", "HSE06 relaxation and single point, in our DFT code, 4 runs (181 atoms): 24 to 30 s each on one H200.", "the whole cell's rough r²SCAN force constants, by finite differences, in our DFT code, 14 runs (181 atoms): 126 to 176 s each on one H200.", "r²SCAN saddle search and single point, in our DFT code, 11 runs (181 atoms): 14 to 20 s each on one H200.", "HSE06 saddle search and single point, in our DFT code, 11 runs (181 atoms): 30 to 42 s each on one H200.", "the whole cell's rough r²SCAN force constants, by finite differences, in our DFT code, 4 runs (181 atoms): 143 to 171 s each on one H100.", "the molecule H₂ in each method, in our DFT code (2 atoms): 149 s on 8 vCPUs (AMD EPYC).", "r²SCAN saddle search and single point, in our DFT code, 3 runs (181 atoms): 230 to 837 s each on 8 vCPUs (AMD EPYC, Intel Xeon).", "single points in HSE06, DD-PBE0, HISS, with the search for lower states, in our DFT code, 3 runs (181 atoms): 45 to 54 s each on one H100.", "HSE06 saddle search and single point, in our DFT code, 3 runs (181 atoms): 34 to 37 s each on one H100."]}